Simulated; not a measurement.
{"formula": "Ba2BiO4", "space_group": "P1", "property": "surface energy and band edges", "of": {"face": "(0 0 1)", "terminations": ["O, with O at 0.12 Å, 2 Ba at 0.30 Å and 2 O at 2.09 Å beneath it as cut", "O, with O at 0.13 Å, 2 Ba at 0.30 Å and O at 1.95 Å beneath it as cut"]}, "method": {"name": "r²SCAN on a slab, with HSE06 for the band edges that are marked so", "program": "dft", "known_error": "In our tests on ten faces, ionisation energies were on average 0.4 eV off in HSE06 and 0.8 in r²SCAN, and up to 1.1 and 1.7 too low (MgO), and seven faces' affinities 0.3 and 0.4 eV off on average, and up to 0.9 and 1.2; the surface energy is untested."}, "notes": ["The cut breaks 10.4 Ba–O (2.51 to 2.61 Å) bonds per nm², for the two new faces together.", "The slab's two sides differ, so its energy and stress are their means, and any pair of numbers is in the order of the terminations.", "The slab is bare and stoichiometric. A learned potential (PET-OMat) chose its cut and starting positions, from which r²SCAN relaxed it, with its middle held. A reconstruction may have been missed."], "caution": "The crystal's structure or ground state is in some doubt; see the notes after the results.", "structure": {"cell": {"a": 6.223, "b": 6.202, "c": 14.113, "alpha": 102.58, "beta": 102.72, "gamma": 90.15}, "sites": [["Ba", "1a", 0, 0, 0], ["Ba", "1a", 0.0765, 0.5949, 0.2049], ["Ba", "1a", 0.2571, 0.7192, 0.4988], ["Ba", "1a", 0.3608, 0.33, 0.7046], ["Ba", "1a", 0.4715, 0.4784, 0.9981], ["Ba", "1a", 0.6008, 0.0655, 0.2035], ["Ba", "1a", 0.7262, 0.2461, 0.4979], ["Ba", "1a", 0.8286, 0.8477, 0.7054], ["Bi", "1a", 0.1631, 0.1576, 0.3516], ["Bi", "1a", 0.413, 0.9102, 0.8515], ["Bi", "1a", 0.6667, 0.6575, 0.3515], ["Bi", "1a", 0.916, 0.408, 0.8518], ["O", "1a", 0.0535, 0.4441, 0.023], ["O", "1a", 0.0491, 0.0437, 0.1922], ["O", "1a", 0.1678, 0.1463, 0.8376], ["O", "1a", 0.1688, 0.6629, 0.84], ["O", "1a", 0.2688, 0.275, 0.5112], ["O", "1a", 0.3658, 0.8406, 0.6916], ["O", "1a", 0.3941, 0.3863, 0.3307], ["O", "1a", 0.4061, 0.9184, 0.3534], ["O", "1a", 0.4531, -0.003, 0.0111], ["O", "1a", 0.63, 0.6256, 0.1806], ["O", "1a", 0.6601, 0.1586, 0.8648], ["O", "1a", 0.6593, 0.6765, 0.8617], ["O", "1a", 0.7124, 0.6956, 0.5205], ["O", "1a", 0.7844, 0.2838, 0.683], ["O", "1a", 0.9218, 0.398, 0.3492], ["O", "1a", 0.9362, 0.9281, 0.3752]], "relaxed_in": "r²SCAN", "starting_structure": "a guess, made by putting other elements into another crystal's structure, and relaxing or resizing it with learned potentials", "slab": {"atoms": 56, "thickness_A": 26.8, "surface_cell": {"a": 6.2, "b": 6.22, "gamma": 89.9}}}, "values": {"mean_surface_energy_J_per_m2": 0.6, "ionisation_energy_eV": [2.41, 2.49], "electron_affinity_eV": [2.14, 2.23], "ionisation_energy_hse06_eV": [2.67, 2.76], "electron_affinity_hse06_eV": [2.01, 2.1], "mean_tensile_surface_stress_averaged_over_directions_N_per_m": 0.7, "outer_atoms_move_out_from_slab_middle_A": [{"O": -0.05}, {"O": -0.06}]}, "ground_state": {"method": "r²SCAN", "program": "dft", "energy_above_hull_meV_per_atom": 0, "magnetic_order": "none"}, "notes_on_the_results": {"notes": ["The values leave out spin–orbit coupling, which takes the crystal's gap from 0.26 to 0.20 eV, and can move both band edges.", "The remaining notes are on the crystal's structure and ground state.", "In r²SCAN, a gap as narrow as this crystal's is often half the real one, or less."]}, "run_times": {"this_property": ["The learned potential PET-OMat, first guess at the structure, which DFT may not use (28 atoms): 10 s on 4 vCPUs (AMD EPYC).", "The learned potential PET-OMat, screening and relaxations of candidate slabs, 4 runs (at most 128 atoms): from 2.2 min (1 face) to 12 min (16 faces) on 16 vCPUs (AMD EPYC), summing to 24 min.", "r²SCAN single point, 29 runs: from 30 s (28 atoms, 25 k-points, cell with vacuum) to 30 min (168 atoms, 20 k-points, cell with vacuum) on 16 vCPUs, summing to 3.7 h.", "r²SCAN single point (28 atoms, 9 k-points, cell with vacuum): 43 s on 4 vCPUs (AMD EPYC).", "r²SCAN relaxation in a fixed cell, 11 runs (cell with vacuum): from 55 s (28 atoms, 16 k-points, 8 steps) to 21 min (168 atoms, 9 k-points, 14 steps) on 16 vCPUs (AMD EPYC), summing to 85 min.", "r²SCAN single point with band energies, 6 runs: from 22 s (28 atoms, 36 k-points, bands at 1 k-point) to 22 min (168 atoms, 20 k-points, bands at 14 k-points, cell with vacuum) on 16 vCPUs (AMD EPYC), summing to 66 min.", "HSE06 single point with band energies (28 atoms, 32 k-points, bands at 4 k-points): 93 s on 32 vCPUs (AMD EPYC).", "HSE06 single point (28 atoms, 9 k-points, cell with vacuum): 12 min on 16 vCPUs (AMD EPYC).", "HSE06 single point (112 atoms, 4 k-points, cell with vacuum): 2.0 h on 32 vCPUs (AMD EPYC).", "Together these used 174 vCPU-hours.", "These runs were for 7 cuts of its faces together."]}}